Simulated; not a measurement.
{"formula": "Li3PmHo2Te6", "space_group": "C2/m", "property": "electric field gradients and quadrupole couplings", "method": {"name": "r²SCAN+rVV10", "program": "our DFT code", "known_error": "In our tests on 74 crystals, 83 quadrupole couplings of various elements lay typically 10% from the measured ones, and within 25% four times in five, though small ones can be far off."}, "notes": ["The gradients are for atoms at rest. Vzz is the tensor's principal value of largest size. A coupling is the size of eQVzz/h, for the isotope's tabulated quadrupole moment Q (Stone, IAEA, INDC(NDS)-0833, 2021). A site's number counts its element's sites in the structure's order.", "Spin–orbit coupling is left out, which can move the gradients at and beside Te. In our tests it moved some heavy elements' by next to nothing, and Bi's in Bi₂Se₃ by over half.", "Any hyperfine field from the 4f moments of Pm and Ho is left out.", "The remaining notes are on the crystal's structure and ground state.", "Pm and Ho are calculated as trivalent, with their 4f electrons held in the core, so those moments and levels are left out. Their PAW files are pslibrary's, regenerated with an added f projector that was set by agreement with VASP.", "Without spin–orbit coupling, a narrow gap in r²SCAN+rVV10 of a compound of Sb, Te, Hg or Tl can be too wide as well as too narrow.", "With spin–orbit coupling a gap in r²SCAN+rVV10 is usually too narrow, so it needn't be nearer the real one than the gap without.", "The ground state's values with spin–orbit coupling are our DFT code's without it, plus the changes that VASP finds in r²SCAN, since our DFT code can't add it with our PAW files that hold 4f electrons in the core."], "caution": "The crystal's structure or ground state is in some doubt; see the notes after the results.", "structure": {"cell": {"a": 7.511, "b": 13.011, "c": 7.451, "beta": 109.59}, "sites": [["Li", "2a", 0, 0, 0], ["Li", "4g", 0, 0.3346, 0], ["Pm", "2d", 0, 0.5, 0.5], ["Ho", "4h", 0, 0.1668, 0.5], ["Te", "4i", 0.2445, 0, 0.7565], ["Te", "8j", 0.2445, 0.1704, 0.2443]], "relaxed_in": "r²SCAN+rVV10", "starting_structure": "a calculated one from the Alexandria database"}, "values": {"sites": {"Li1": {"Vzz_1e21_V_per_m2": -0.021, "asymmetry": 0.46, "Vzz_axis": "towards a neighbouring Te", "isotope": "7Li", "quadrupole_coupling_size_MHz": 0.02, "highest_NQR_line_MHz": 0.011}, "Li2": {"Vzz_1e21_V_per_m2": 0.012, "asymmetry": 0.39, "Vzz_axis": "at 73° to its shortest bond (to Te)", "isotope": "7Li", "quadrupole_coupling_size_MHz": 0.011, "highest_NQR_line_MHz": 0.006}, "Pm": {"Vzz_1e21_V_per_m2": null}, "Ho": {"Vzz_1e21_V_per_m2": null}, "Te1": {"Vzz_1e21_V_per_m2": -1.36, "asymmetry": 0.23}, "Te2": {"Vzz_1e21_V_per_m2": -1.24, "asymmetry": 0.51}}}, "ground_state": {"method": "r²SCAN+rVV10", "program": "our DFT code", "energy_above_hull_meV_per_atom": 0, "magnetic_order_without_4f_moments": "none"}, "notes_on_the_results": {"notes": ["In 10²¹ V/m², Vzz comes out as +0.29 (asymmetry 0.09) at Pm and −1.41 (asymmetry 0.15) at Ho. That isn't given as a value, since the 4f electrons are frozen as a round shell, which leaves out their own gradient.", "The remaining notes are on the crystal's structure and ground state.", "The ground state's band edges weren't searched for again with spin–orbit coupling, so its gap with that may be too wide."]}, "run_times": {"this_property": ["Our DFT code, r²SCAN+rVV10 single point with electric field gradients (12 atoms, 5×5×5 k-mesh): 12 s on 16 vCPUs (Intel Xeon)."]}}